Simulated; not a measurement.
{"formula": "LaAuSi", "space_group": "P-6m2", "property": "Bader charges", "method": {"name": "r²SCAN, with Bader's analysis of the density", "program": "our DFT code", "known_error": "In our tests on over 100 crystals, our DFT code's and VASP's mean charges of an element differed by 0.01 e in the median, and by about 0.3 e at most, in perchlorates, where our DFT code's match a calculation with all the electrons."}, "notes": ["A Bader charge is not an oxidation state: in a salt it's usually smaller, and in an alloy it also counts how the atoms share the space.", "Our own script averages the atoms' charges, and gives any maximum of the density on a bond between two like atoms of a non-metal or metalloid to those atoms.", "Electrons between the atoms, as in an electride, count as an atom's unless the density has a maximum there.", "The values leave out spin–orbit coupling."], "caution": "The crystal's structure or ground state is in some doubt; see the notes after the results.", "values": {"mean_charges_e": {"La": 1.65, "Au": -1.36, "Si": -0.29}, "mean_basin_volumes_Å3": {"La": 22.1, "Au": 27.3, "Si": 20.9}}, "structure": {"cell": {"a": 4.34, "c": 4.313}, "sites": [["La", "1a", 0, 0, 0], ["Au", "1d", "1/3", "2/3", 0.5], ["Si", "1f", "2/3", "1/3", 0.5]], "relaxed_in": "r²SCAN", "starting_structure": "a calculated one from the Alexandria database"}, "ground_state": {"method": "r²SCAN", "program": "our DFT code", "energy_above_hull_meV_per_atom": 13, "magnetic_order": "none"}, "notes_on_the_results": {"notes": ["The remaining notes are on the crystal's structure and ground state.", "The crystal lies 13 meV per atom above another structure of this formula, one built by analogy with a form of YAuSi, in space group P6_3/mmc."]}, "run_times": {"this_property": ["Our DFT code, r²SCAN single point with Bader charges (3 atoms, 3,600 k-points): 15 s on 4 vCPUs (AMD EPYC)."]}}